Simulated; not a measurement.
{"title": "On fluorinated monoclinic ZrO₂(-111), with 18.0 F per nm², one Zr atom takes 2 I in exchange for the surface's halide", "sort": "ligand exchange", "process": "A model of a step in thermal atomic layer etching. Materials and reagents are varied systematically, so this pair needn't be a known or workable etch.", "surface": "fluorinated monoclinic ZrO₂(-111), with 18.0 F per nm². The reacting atom is one of the top Zr atoms, chosen for its bonds to F. As prepared it has 5 F and 3 O as neighbours, of which 1 F is terminal. But the starting surface here is a rebuilt form that a search found, 0.85 eV below the prepared one in r²SCAN+rVV10, in which the Zr atom has already come out onto the surface, 6.4 Å from its site, and has 6 F as neighbours. An O and an F have also traded sites 8 Å from that atom, which gives 0.2 eV of that gain.", "notation": "Each energy is that of its equation's right side less the left, so it's negative where energy is released. What isn't in square brackets is a gas.", "series": [{"series": "On fluorides and fluorinated surfaces, a metal atom takes 2 I in exchange for the surface's halide", "what_changes": "the surface", "here": "fluorinated monoclinic ZrO₂(-111), with 18.0 F per nm²"}, {"series": "On fluorinated monoclinic ZrO₂(-111), with 18.0 F per nm², one Zr atom takes 2 of an anionic ligand in exchange for the surface's halide", "what_changes": "the ligand", "here": "I"}, {"series": "On fluorinated monoclinic ZrO₂(-111), with 18.0 F per nm², one Zr atom takes one I after another", "what_changes": "their number", "here": 2}], "method": {"slab": "The slab was cut from the bulk crystal, with 3 trilayers, of which the lowest is held. Some of the top layer's O were each exchanged for two F, at places that were sought with the learned potential PET-MAD and ranked in r²SCAN+rVV10. That layer is an oxyfluoride, with about a quarter of the F below the surface. Its back has the same ending, which is held too. For this record DFT relaxed all but the 48 held atoms of the slab's 132 (Zr₃₆O₄₈F₄₈), in a periodic cell of 11.97 by 12.18 Å at 114° (1.33 nm²) that is 30 Å high.", "dft": "Plane-wave PAW DFT in our DFT code, with a cutoff of 570 eV (around which the plane waves fade out), the Γ point alone, Gaussian smearing of 0.02 eV and a dipole correction. Each gas is one molecule in a box, at the same cutoff. Structures were converged on r²SCAN+rVV10's own forces, to 0.03 eV/Å unless a doubt says otherwise, by our optimiser, in which a learned potential only chooses the next point. Each energy is then a single point with a search for lower electronic states, magnetic ones included. The values in HSE06-D3(BJ), rev-vdW-DF2, RPBE and ωB97M-V are such single points on r²SCAN+rVV10's structures, and not those methods' own minima or saddles. RPBE has no dispersion term, so can put a state that dispersion binds, as it does a large adsorbed molecule, far too high.", "search": "Each changed surface was searched with the potential PET-MAD-S 1.6, learned from r²SCAN without spin, with D3(BJ) added, in 432 to 768 relaxations from random starts, short hot dynamics, ligands placed anew and hops of anions. Only forms in which every ligand is whole and bonded to the reacting atom, and no other metal atom has moved by over 1.6 Å, were counted. Those counts include a deeper search, from new starts and with more moves of anions, for the starting surface, the surface with 1 I on its Zr atom and 1 F fewer, the surface with 2 I on its Zr atom and 2 F fewer and the surface without its Zr atom and 4 F. The prepared surface stays the start unless DFT puts another form over 0.1 eV lower. A further search began from a form of the state before that DFT had relaxed. The vacancy was also searched without the limit on moves, which found nothing over 0.1 eV below the given form. More starts were then made from these states' forms and their relatives' (with other ligands, or more or fewer, on this slab or a like one), and most were first relaxed and ranked with a second learned potential. Such a start led DFT to the given form of [the starting surface], [the surface with 1 I on its Zr atom and 1 F fewer], [the surface with 2 I on its Zr atom and 2 F fewer] and [the surface without its Zr atom and 4 F]. This record's counts and times leave out that ranking, and the starts that weren't kept. Molecules' shapes and spins were searched with the learned potential OrbMol-v2. DFT relaxed the lowest one or few of each, and its own lowest is given. A lower form may exist."}, "known_errors": ["This sort missed our check against the temperatures at which chlorosilanes and TiCl₄ begin to etch fluoride powders, which tests only an order. Over 17 cases, the energy of an atom's whole removal from one flat face in r²SCAN+rVV10 put 28 of 38 like pairs (74%) in the measured order, where the mark was 75% and chance gives 50%. Those cases rest on seven slabs, and no other ligand or sort of surface was tested.", "A search with twice the effort and another seed led DFT to a form of one of the changed surfaces over 0.1 eV lower in 11 of 46 repeated cases (by up to 1.33 eV). Those repeats were made without any deeper search. On halides, slabs with 1.5 to 2.1 times the atoms changed 12 cases' energies by 0.076 eV on average (2.1% of their mean size), and by at most 0.22. VASP, on the same structures and where it found the same total moments, changed 26 cases' energies by 0.035 eV on average (1.3% of their mean size), and by at most 0.18. A finer k-mesh changed 24 cases' energies by 0.007 eV on average (0.2% of their mean size), and by at most 0.08.", "With two or more ligands on the atom, one search alone can miss a far lower form. ", "Molecules and crystals passed our check of the changes between like cases, against measured or tabulated enthalpies, which include the vibrations that these energies lack. r²SCAN+rVV10's mean errors, with their shares of the enthalpies' mean size, were 0.17 eV (5%) for 19 sublimations of halides, 0.10 eV (9%) for 13 gaseous dimers and adducts, 0.31 eV (33%) for 9 gas reactions that each exchange two to four F for Cl (half of it from InF₃ alone) and 0.33 eV (35%) for 4 reactions that form gaseous acetylacetonates. In the first two groups its values mostly lie above the enthalpies. On r²SCAN+rVV10's structures the four shares were 4, 8, 50 and 52% in HSE06-D3(BJ); 11, 10, 39 and 46% in rev-vdW-DF2; 43, 42, 41 and 53% in RPBE; 4, 5, 35 and 24% in ωB97M-V.", "Energies are electronic ones, extrapolated to no smearing, with no zero-point, thermal or entropy terms and no spin–orbit coupling. They hold for this slab and coverage, and the slab's size wasn't varied for this case.", "These are differences between minima. No barrier was calculated, nor any decomposition of the ligands, and each gas is the one written molecule, though some would condense or form larger ones."], "values": [{"quantity": "energy to take up the last ligand from its acid", "definition": "[the surface with 1 I on its Zr atom and 1 F fewer] + HI → [the surface with 2 I on its Zr atom and 2 F fewer] + HF", "eV": {"r²SCAN+rVV10": 0.36, "HSE06-D3(BJ)": 0.2, "rev-vdW-DF2": 0.4, "RPBE": 0.49, "ωB97M-V": 0.41}, "agreement": "The 4 methods with dispersion agree on the sign, and span 0.21 eV, or 58% of r²SCAN+rVV10's value. RPBE, without dispersion, has the same sign as r²SCAN+rVV10."}, {"quantity": "energy for the atom to leave with its ligands", "definition": "[the surface with 2 I on its Zr atom and 2 F fewer] → [the surface without its Zr atom and 4 F] + ZrF₂I₂", "eV": {"r²SCAN+rVV10": 2.57, "HSE06-D3(BJ)": 2.54, "rev-vdW-DF2": 2.02, "RPBE": 0.61, "ωB97M-V": 2.65}, "agreement": "The 4 methods with dispersion agree on the sign, and span 0.63 eV, or 25% of r²SCAN+rVV10's value. RPBE, without dispersion, has the same sign as r²SCAN+rVV10."}, {"quantity": "energy for the atom to leave as its plain halide", "definition": "[the starting surface] → [the surface without its Zr atom and 4 F] + ZrF₄", "eV": {"r²SCAN+rVV10": 2.66, "HSE06-D3(BJ)": 2.46, "rev-vdW-DF2": 2.09, "RPBE": 0.89, "ωB97M-V": 2.71}, "agreement": "The 4 methods with dispersion agree on the sign, and span 0.62 eV, or 23% of r²SCAN+rVV10's value. RPBE, without dispersion, has the same sign as r²SCAN+rVV10."}, {"quantity": "energy of the whole removal from this site", "definition": "[the starting surface] + 2 HI → [the surface without its Zr atom and 4 F] + ZrF₂I₂ + 2 HF", "eV": {"r²SCAN+rVV10": 3.26, "HSE06-D3(BJ)": 2.91, "rev-vdW-DF2": 2.81, "RPBE": 1.61, "ωB97M-V": 3.42}, "agreement": "The 4 methods with dispersion agree on the sign, and span 0.61 eV, or 19% of r²SCAN+rVV10's value. RPBE, without dispersion, has the same sign as r²SCAN+rVV10."}], "states": {"about": "All of these are r²SCAN+rVV10's, unless a key names another method. An atom's number is its place in the cell, and a bonded neighbour is any atom within about 1.3 times the sum of the covalent radii. A slab's gap and edges are those of the whole thin slab at its k-points, surface states and underside included, so they aren't the material's own. Where a molecule has no bound empty level, its LUMO is a state of its box. The dipole is the whole cell's, and is positive where its positive end is on top. Numbers differ from state to state. Positions are those of the reacting atom, its ligands and their bonded neighbours, or of the atoms around a vacancy, with the vacuum along +z.", "each": [{"state": "the starting surface", "formula": "Zr₃₆O₄₈F₄₈", "other_starts_relaxed_by_dft_lie_higher_by_eV": [0.19, 0.33, 0.33, 0.37, 0.37, 0.43, 0.43, 0.85], "bonded_neighbours_Å": {"Zr112": "F128 1.89, F131 1.89, F95 1.90, F124 2.22, F130 2.22, F127 2.24"}, "bonds_that_tie_it_to_the_surface_Å": {"Zr112": [2.22, 2.22, 2.24]}, "bader_charges_e": {"Zr112": 2.82}, "gap_eV": {"r²SCAN+rVV10": 4.6, "HSE06-D3(BJ)": 5.74}, "band_edges_from_the_vacuum_eV": {"r²SCAN+rVV10": {"highest_filled": -9.79, "lowest_empty": -5.18}, "HSE06-D3(BJ)": {"highest_filled": -10.65, "lowest_empty": -4.91}}, "dipole_e_Å": -0.2, "positions_Å": "F95 0.27 -3.77 18.82; Zr112 -0.48 -2.16 18.16; F124 -1.20 -0.70 16.65; F127 0.88 -2.41 16.40; F128 -1.99 -1.82 19.26; F130 -1.85 -3.40 16.92; F131 0.73 -0.84 18.77"}, {"state": "the surface with 1 I on its Zr atom and 1 F fewer", "formula": "Zr₃₆O₄₈IF₄₇", "other_starts_relaxed_by_dft_lie_higher_by_eV": [0.19, 0.21, 0.37, 0.44, 0.49, 1.1, 1.41, 1.41], "bonded_neighbours_Å": {"Zr111": "F127 1.88, F130 1.88, F129 2.21, F123 2.22, F126 2.23, I132 2.74"}, "bonds_that_tie_it_to_the_surface_Å": {"Zr111": [2.21, 2.22, 2.23]}, "ligands'_bonds_to_metal_atoms_Å": ["I: I132–Zr111 2.74"], "rise_from_its_starting_place_Å": 0.0, "bader_charges_e": {"Zr111": 2.67, "I132": -0.55}, "gap_eV": {"r²SCAN+rVV10": 2.25, "HSE06-D3(BJ)": 2.97}, "dipole_e_Å": -0.22}, {"state": "the surface with 2 I on its Zr atom and 2 F fewer", "formula": "Zr₃₆O₄₈I₂F₄₆", "other_starts_relaxed_by_dft_lie_higher_by_eV": [0.19, 0.37, 0.37, 0.41, 0.65, 1.57, 1.58, 1.9, 1.9], "bonded_neighbours_Å": {"Zr111": "F129 1.88, F128 2.20, F123 2.20, F125 2.24, I132 2.72, I131 2.73"}, "bonds_that_tie_it_to_the_surface_Å": {"Zr111": [2.2, 2.2, 2.24]}, "ligands'_bonds_to_metal_atoms_Å": ["I: I131–Zr111 2.73", "I: I132–Zr111 2.72"], "rise_from_its_starting_place_Å": 0.01, "bader_charges_e": {"Zr111": 2.49, "I131": -0.52, "I132": -0.51, "sum over the ligands": -1.03}, "gap_eV": {"r²SCAN+rVV10": 2.06, "HSE06-D3(BJ)": 2.74}, "band_edges_from_the_vacuum_eV": {"r²SCAN+rVV10": {"highest_filled": -7.21, "lowest_empty": -5.15}, "HSE06-D3(BJ)": {"highest_filled": -7.61, "lowest_empty": -4.87}}, "dipole_e_Å": -0.18, "positions_Å": "Zr111 -0.52 -2.11 18.17; F123 -1.20 -0.69 16.63; F125 0.84 -2.37 16.40; F128 -1.81 -3.37 16.91; F129 0.66 -0.75 18.69; I131 0.67 -4.29 19.31; I132 -2.68 -1.55 19.71"}, {"state": "HI", "formula": "HI", "bonded_neighbours_Å": {"H1": "I2 1.61"}, "bader_charges_e": {"H1": -0.06, "I2": 0.06}}, {"state": "HF", "formula": "HF", "bonded_neighbours_Å": {"H1": "F2 0.92"}, "bader_charges_e": {"H1": 0.72, "F2": -0.72}}, {"state": "the surface without its Zr atom and 4 F", "formula": "Zr₃₅O₄₈F₄₄", "other_starts_relaxed_by_dft_lie_higher_by_eV": [0.06, 0.09, 0.1, 0.12, 0.15, 1.17, 1.21, 1.3, 1.33, 1.37], "bonded_neighbours_Å": {"F123": "Zr105 1.89", "F126": "Zr111 1.89", "F121": "Zr102 1.89", "Zr105": "F123 1.89, F99 2.23, O92 2.12, O109 2.15, O89 2.19, O86 2.23, O79 2.25", "F124": "Zr106 1.90", "Zr112": "F127 1.88, F117 2.12, F100 2.24, F114 2.41, O85 2.06, O109 2.15, O89 2.16", "Zr106": "F124 1.90, F119 2.19, O88 2.11, O108 2.13, O85 2.16, O91 2.25, O80 2.30"}, "gap_eV": {"r²SCAN+rVV10": 4.55, "HSE06-D3(BJ)": 5.69}, "dipole_e_Å": 0.01, "positions_Å": "Zr105 8.45 9.46 14.56; Zr106 14.61 13.20 14.60; Zr112 11.37 10.92 15.24; F121 5.50 10.90 16.69; F123 8.24 9.57 16.44; F124 14.81 12.93 16.47; F126 4.81 7.33 17.01"}, {"state": "ZrF₂I₂", "formula": "ZrI₂F₂", "bonded_neighbours_Å": {"Zr1": "F3 1.88, F2 1.88, I5 2.71, I4 2.71"}, "bader_charges_e": {"Zr1": 2.39, "F2": -0.67, "F3": -0.67, "I4": -0.53, "I5": -0.53}, "homo_lumo_gap_eV": {"r²SCAN+rVV10": 4.06, "HSE06-D3(BJ)": 4.7}, "positions_Å": "Zr1 7.90 7.71 8.03; F2 8.70 6.92 9.54; F3 6.97 6.37 7.09; I4 6.16 9.62 8.82; I5 9.82 8.76 6.44"}, {"state": "ZrF₄", "formula": "ZrF₄", "bonded_neighbours_Å": {"Zr1": "F5 1.90, F3 1.90, F2 1.90, F4 1.90"}, "bader_charges_e": {"Zr1": 2.75, "F5": -0.69}}]}, "run_times": ["r²SCAN+rVV10 relaxation in our DFT code, with the learned potential PET-MAD choosing the steps, 49 runs (127 to 132 atoms): 41 to 383 s each on 16 vCPUs (AMD EPYC, AMD EPYC 9755, Intel Xeon).", "r²SCAN+rVV10 single point in our DFT code, with a search for lower electronic states, 49 runs (127 to 132 atoms): 79 to 365 s each on 16 vCPUs (AMD EPYC, AMD EPYC 9755, AMD EPYC 9R45, Intel Xeon, Intel Xeon 6975P-C).", "search for low forms with the learned potential PET-MAD and D3(BJ), 12 runs (127 to 132 atoms): 862 to 5,855 s each on 16 vCPUs (AMD EPYC, Intel Xeon).", "search for low forms with the learned potential PET-MAD and D3(BJ), 2 runs (132 atoms): 2,909 to 4,368 s each on 32 vCPUs (AMD EPYC, Intel Xeon).", "rev-vdW-DF2 single point in our DFT code, with a search for lower electronic states, 5 runs (127 to 132 atoms): 92 to 159 s each on 16 vCPUs (AMD EPYC 9755).", "RPBE single point in our DFT code, with a search for lower electronic states, 5 runs (127 to 132 atoms): 79 to 88 s each on 16 vCPUs (AMD EPYC 9755).", "HSE06-D3(BJ) single point in our DFT code, with a search for lower electronic states, 5 runs (127 to 132 atoms): 18 to 21 s each on one H100.", "ωB97M-V single point in our DFT code, with a search for lower electronic states, 5 runs (127 to 132 atoms): 43 to 52 s each on one H100.", "search for a molecule's low forms with the learned potential OrbMol-v2, 4 runs (2 to 5 atoms): 9 to 18 s each on 8 vCPUs (AMD EPYC, Intel Xeon).", "r²SCAN+rVV10 relaxation of a molecule in our DFT code, with the learned potential OrbMol-v2 choosing the steps, 4 runs (2 to 5 atoms): 12 to 17 s each on 16 vCPUs (AMD EPYC).", "r²SCAN+rVV10 single point of a molecule in our DFT code, with a search for lower electronic states, 4 runs (2 to 5 atoms): 32 to 137 s each on 8 vCPUs (AMD EPYC, Intel Xeon).", "rev-vdW-DF2 single point of a molecule in our DFT code, with a search for lower electronic states, 4 runs (2 to 5 atoms): 18 to 52 s each on 8 vCPUs (AMD EPYC, AMD EPYC 9755).", "RPBE single point of a molecule in our DFT code, with a search for lower electronic states, 4 runs (2 to 5 atoms): 9 to 46 s each on 8 vCPUs (AMD EPYC, Intel Xeon).", "HSE06-D3(BJ) single point of a molecule in our DFT code, with a search for lower electronic states, 2 runs (2 atoms): 19 to 23 s each on 8 vCPUs (AMD EPYC).", "ωB97M-V single point of a molecule in our DFT code, with a search for lower electronic states, 2 runs (2 atoms): 66 to 90 s each on 8 vCPUs (AMD EPYC).", "HSE06-D3(BJ) single point of a molecule in our DFT code, with a search for lower electronic states (5 atoms): 74 s on 16 vCPUs (Intel Xeon).", "ωB97M-V single point of a molecule in our DFT code, with a search for lower electronic states (5 atoms): 69 s on 16 vCPUs (AMD EPYC).", "HSE06-D3(BJ) single point of a molecule in our DFT code, with a search for lower electronic states (5 atoms): 12 s on one H200.", "ωB97M-V single point of a molecule in our DFT code, with a search for lower electronic states (5 atoms): 14 s on one H200."]}